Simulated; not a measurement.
{"material": "amorphous SiO₂/largely crystalline HfO₂ with an oxide layer of 50% Nb and 50% Tm", "family": "dipole layers between amorphous silica and largely crystalline hafnia", "design": {"dopant": "Tm", "codopant": "Nb", "share": 50}, "added_cations_1e14_per_cm2": {"Nb": 3.63, "Tm": 3.63}, "method": "Learned potentials made this structure. NEP89 quenched the two films, and PET-MAD relaxed them, and then, with every mass set to 25 u, melted the middle of the stack at 5000 K, held it at 3200 K for 4.5 ps, cooled it to 1400 K in 9 ps and then to 100 K, and relaxed it. r²SCAN in our DFT code at 500 eV (PAW, Γ point, dipole correction) then relaxed it for up to 12 steps, towards 0.12 eV/Å. Atoms tagged 0 stayed where the potentials put them, and those tagged 2 moved as one body. The undoped stacks' and crystalline oxides' values were calculated beforehand in our DFT code, with the same PAW files. A threshold shift is the vacuum step of a blank, which is the same stack with a layer of HfO₂, less this stack's. The learned potential is poor for open 4f shells, so it melted Lu in place of Tm, and only the DFT relaxation tells the two apart. There Tm is trivalent, with its 4f electrons held in the core, so their levels are left out of the gap.", "check_against_measurements": "This method missed its check: for six elements, differences between mean shifts were 0.32 V off, where 0.25 was allowed and predicting no change gives 0.44. That supports a large change's direction, and not its size. The other quantities are unchecked. No measured shift was compared for Nb. No measured shift was compared for Tm.", "limits": "There is no silicon channel, gate metal or fixed charge, and the layer was put at the interface by hand. The potentials have no explicit long-range electrostatics. PET-MAD's energies favour large dipoles more than r²SCAN's do, so it probably exaggerates differences between layers. The slab's free faces can set its gap. The melt's height is fixed by an assumed volume for each oxide, which the added thickness mostly repeats.", "note": "This is one small glass. Its step scatters from glass to glass by 0.6 to 1.2 V, depending on the layer, so only the mean of many is a prediction. A state's shares are as our DFT code divides it among the atoms, and another division would give other shares.", "caution": "Some of these results are doubtful; see the notes after them.", "zero_of_the_shifts": "The blank only adds HfO₂ to HfO₂, which should shift nothing, yet its vacuum step lies 0.26 ± 0.05 V from that of the stack with no layer, for an unknown cause. So the zero of these shifts is unsure by about that much, and those from the blank were mostly more negative than the measured ones. This layer's mean shift is negative from the blank and positive from the stack with no layer, so the calculation doesn't show which way it moves a threshold.", "threshold_shift_of_all_cells_V": {"mean": -0.153, "standard_error": 0.073, "cells": 128, "mean_from_the_stack_with_no_layer": 0.112}, "r2SCAN": {"vacuum_step_hafnia_less_silica_eV": -1.821, "slab_gap_eV": 3.523, "highest_filled_state_shares": {"Si": 0.03, "O": 0.95, "Hf": 0.0, "Tm": 0.02, "Nb": 0.0}, "lowest_empty_state_shares": {"Si": 0.0, "O": 0.35, "Hf": 0.09, "Tm": 0.01, "Nb": 0.55}, "threshold_shift_V": 0.295, "largest_force_left_eV_per_angstrom": 0.092, "dopants": {"Nb": {"effective_coordination_number": 4.46, "oxygen_bond_angstrom": 1.904, "share_of_its_oxygens_on_Si": 0.37, "share_of_its_oxygens_on_Hf": 0.32}, "Tm": {"effective_coordination_number": 5.09, "oxygen_bond_angstrom": 2.181, "share_of_its_oxygens_on_Si": 0.33, "share_of_its_oxygens_on_Hf": 0.52}}, "Si_O_Si_bridges": 42, "oxygens_on_one_Si": 12, "O_O_bonds": 0}, "structure_from_the_learned_potentials": {"cell_angstrom": [10.5, 10.5, 30.0], "elements": "Si Si O O Si O Si O Si Si O O O O O O Si O O Si O O Si O O O O O Si O O O O Si O O Si Si O O Si O Si Si O O Si Si O O O O O O Si O O O O O O O Si O O Si O Si Si O O Si O O O Hf Hf O Hf Hf O Hf Hf O O O O O O Hf O O O O O O O O O Hf Hf O O O Hf Hf O O O Hf O O O O Hf O Hf O O Hf Hf O Hf Hf Hf Hf O O O O O Hf O Hf O O O O O Hf O O O Hf O O O O Tm O Tm O O O O O Tm Nb Nb O Nb O O Tm Nb O O O", "tags": "101011110001111000100001101100000001100111100011101010011100011000010001112212221112122122111221222121121112122221211122121121211122221121211122111111111111111111111111", "positions_angstrom": [[0.466, 3.438, 12.303], [3.743, 7.962, 6.45], [2.846, 9.245, 12.191], [6.683, 7.696, 8.345], [9.466, 6.221, 12.251], [1.208, 7.868, 9.756], [8.007, 9.744, 11.418], [2.699, 5.62, 9.482], [7.82, 4.75, 7.503], [2.595, 2.684, 7.78], [5.491, 1.182, 6.617], [2.463, 1.223, 12.49], [4.695, 0.214, 13.561], [8.496, 0.453, 12.391], [6.738, 9.953, 10.379], [7.615, 5.301, 9.022], [2.109, 6.927, 8.76], [10.08, 1.79, 8.616], [6.155, 6.845, 10.717], [6.416, 6.373, 9.23], [4.412, 10.348, 8.579], [3.906, 3.559, 8.099], [4.159, 0.345, 7.042], [7.417, 8.6, 12.407], [5.302, 7.286, 13.003], [9.396, 4.462, 7.34], [4.48, 2.707, 12.792], [4.577, 0.777, 10.978], [6.806, 7.455, 6.734], [1.114, 6.364, 7.628], [6.284, 1.548, 9.113], [2.072, 2.208, 9.216], [2.573, 7.153, 5.598], [4.028, 4.717, 9.22], [5.128, 5.672, 8.567], [0.129, 2.773, 10.878], [10.063, 7.991, 9.872], [6.64, 1.864, 7.548], [7.368, 5.939, 6.478], [2.047, 3.885, 12.306], [9.005, 5.941, 16.193], [10.064, 4.739, 12.459], [1.649, 10.372, 12.074], [9.496, 8.738, 6.806], [3.752, 9.564, 6.15], [1.523, 3.654, 7.106], [4.072, 1.197, 12.431], [0.67, 1.692, 9.836], [4.295, 4.233, 10.761], [0.493, 5.216, 5.41], [7.839, 6.05, 12.513], [6.892, 3.44, 7.27], [10.482, 2.36, 13.428], [9.544, 8.254, 8.367], [1.056, 6.641, 6.036], [9.584, 6.658, 10.655], [9.339, 9.222, 10.659], [0.995, 0.279, 10.618], [3.296, 7.754, 8.015], [2.926, 1.389, 6.889], [8.011, 1.134, 7.15], [0.559, 10.087, 13.259], [3.655, 4.005, 12.241], [10.473, 7.84, 5.853], [5.292, 7.533, 6.118], [9.605, 1.288, 7.122], [10.063, 10.273, 6.74], [5.496, 0.313, 9.755], [0.107, 3.94, 6.402], [7.954, 8.522, 6.263], [10.096, 2.412, 6.014], [6.723, 7.155, 12.196], [0.49, 5.752, 20.981], [5.619, 9.118, 20.886], [1.784, 4.038, 22.773], [8.504, 0.537, 24.155], [3.513, 0.545, 20.615], [4.502, 7.543, 22.579], [3.257, 0.539, 24.164], [5.918, 2.289, 23.054], [0.452, 7.46, 18.828], [8.858, 0.397, 16.986], [10.154, 0.744, 20.102], [9.755, 4.041, 22.568], [7.954, 0.451, 19.911], [9.754, 0.54, 22.572], [4.553, 2.292, 24.531], [10.489, 6.668, 16.183], [4.503, 0.543, 22.576], [0.671, 5.789, 23.054], [1.773, 0.568, 19.52], [5.432, 8.929, 15.1], [5.741, 7.642, 18.741], [9.752, 7.54, 22.569], [1.783, 7.541, 22.774], [9.391, 2.069, 18.551], [9.801, 2.292, 24.528], [7.361, 9.29, 24.578], [7.36, 5.785, 24.583], [1.591, 9.156, 18.685], [5.918, 9.289, 23.056], [10.196, 10.089, 18.343], [6.035, 2.405, 20.924], [2.11, 2.29, 24.59], [4.234, 7.432, 20.25], [6.482, 9.754, 19.194], [3.184, 2.66, 20.465], [2.112, 9.29, 24.589], [2.405, 2.548, 17.534], [3.256, 7.539, 24.166], [7.033, 0.539, 22.763], [4.503, 4.047, 22.579], [1.783, 0.539, 22.776], [0.492, 2.439, 20.885], [0.67, 2.289, 23.058], [5.72, 5.839, 20.796], [4.757, 3.956, 20.479], [3.014, 9.089, 20.418], [9.802, 9.286, 24.529], [8.507, 7.536, 24.155], [7.284, 2.422, 19.188], [7.36, 2.287, 24.577], [1.638, 6.499, 17.407], [10.023, 7.487, 20.534], [0.669, 9.288, 23.057], [7.176, 6.177, 19.282], [7.033, 4.039, 22.764], [6.964, 1.424, 17.469], [7.318, 9.409, 17.314], [7.757, 4.308, 19.502], [7.03, 7.537, 22.771], [3.256, 4.039, 24.165], [9.802, 5.787, 24.526], [8.506, 4.037, 24.153], [5.311, 3.354, 18.605], [9.519, 9.707, 15.317], [4.553, 5.79, 24.54], [1.072, 4.736, 18.474], [2.11, 5.79, 24.585], [1.562, 4.162, 20.3], [10.203, 1.508, 15.917], [4.845, 0.573, 19.128], [4.555, 9.292, 24.535], [5.916, 5.787, 23.062], [8.102, 6.368, 17.552], [0.274, 9.32, 20.859], [2.818, 7.882, 14.499], [10.251, 7.247, 13.169], [0.54, 8.304, 14.751], [9.314, 4.379, 16.261], [5.883, 0.479, 15.4], [3.232, 5.364, 20.383], [2.526, 5.169, 16.089], [7.867, 1.051, 14.956], [4.684, 3.038, 15.877], [8.152, 7.643, 20.092], [0.197, 3.141, 17.129], [4.149, 8.652, 13.624], [4.149, 4.785, 15.321], [4.173, 0.52, 16.637], [4.125, 2.089, 17.533], [3.035, 7.36, 18.61], [5.253, 5.948, 16.084], [6.631, 7.608, 16.286], [9.532, 0.796, 14.053], [4.035, 5.047, 13.443], [1.673, 8.561, 16.81], [8.074, 6.694, 15.128]]}, "structure_after_r2SCAN": {"cell_angstrom": [10.5, 10.5, 30.0], "elements": "Si Si O O Si O Si O Si Si O O O O O O Si O O Si O O Si O O O O O Si O O O O Si O O Si Si O O Si O Si Si O O Si Si O O O O O O Si O O O O O O O Si O O Si O Si Si O O Si O O O Hf Hf O Hf Hf O Hf Hf O O O O O O Hf O O O O O O O O O Hf Hf O O O Hf Hf O O O Hf O O O O Hf O Hf O O Hf Hf O Hf Hf Hf Hf O O O O O Hf O Hf O O O O O Hf O O O Hf O O O O Tm O Tm O O O O O Tm Nb Nb O Nb O O Tm Nb O O O", "tags": "101011110001111000100001101100000001100111100011101010011100011000010001112212221112122122111221222121121112122221211122121121211122221121211122111111111111111111111111", "positions_angstrom": [[0.424, 3.409, 12.282], [3.743, 7.962, 6.45], [2.736, 9.207, 12.127], [6.683, 7.696, 8.345], [9.406, 6.174, 12.191], [1.194, 7.85, 9.763], [7.958, 9.714, 11.408], [2.7, 5.62, 9.479], [7.82, 4.75, 7.503], [2.595, 2.684, 7.78], [5.491, 1.182, 6.617], [2.385, 1.202, 12.423], [4.585, 0.169, 13.479], [8.413, 0.457, 12.358], [6.692, 9.929, 10.378], [7.615, 5.301, 9.022], [2.109, 6.927, 8.76], [10.08, 1.79, 8.616], [6.128, 6.859, 10.711], [6.416, 6.373, 9.23], [4.412, 10.348, 8.579], [3.906, 3.559, 8.099], [4.159, 0.345, 7.042], [7.382, 8.58, 12.413], [5.262, 7.281, 13.009], [9.396, 4.462, 7.34], [4.405, 2.692, 12.794], [4.538, 0.813, 10.936], [6.806, 7.455, 6.734], [1.114, 6.364, 7.628], [6.284, 1.548, 9.113], [2.072, 2.208, 9.216], [2.573, 7.153, 5.598], [4.028, 4.717, 9.22], [5.128, 5.672, 8.567], [0.102, 2.724, 10.87], [10.046, 7.969, 9.869], [6.64, 1.864, 7.548], [7.368, 5.939, 6.478], [2.001, 3.86, 12.277], [8.768, 6.044, 16.1], [10.015, 4.703, 12.423], [1.571, 10.354, 12.01], [9.496, 8.738, 6.806], [3.752, 9.564, 6.15], [1.523, 3.654, 7.106], [3.994, 1.196, 12.379], [0.668, 1.677, 9.815], [4.28, 4.219, 10.757], [0.493, 5.216, 5.41], [7.786, 6.003, 12.468], [6.892, 3.44, 7.27], [10.442, 2.348, 13.422], [9.544, 8.254, 8.367], [1.056, 6.641, 6.036], [9.549, 6.618, 10.605], [9.301, 9.182, 10.674], [0.952, 0.235, 10.542], [3.296, 7.754, 8.015], [2.926, 1.389, 6.889], [8.011, 1.134, 7.15], [0.46, 10.103, 13.188], [3.608, 3.997, 12.222], [10.473, 7.84, 5.853], [5.292, 7.533, 6.118], [9.605, 1.288, 7.122], [10.063, 10.273, 6.74], [5.482, 0.32, 9.747], [0.107, 3.94, 6.402], [7.954, 8.522, 6.263], [10.096, 2.412, 6.014], [6.683, 7.138, 12.202], [0.128, 5.905, 20.871], [5.279, 9.284, 20.747], [1.397, 4.202, 22.652], [8.116, 0.701, 24.034], [3.133, 0.701, 20.507], [4.115, 7.706, 22.458], [2.87, 0.703, 24.043], [5.53, 2.452, 22.933], [0.226, 7.588, 18.748], [8.579, 0.535, 16.892], [9.825, 0.878, 19.976], [9.367, 4.205, 22.448], [7.609, 0.57, 19.771], [9.366, 0.704, 22.452], [4.166, 2.456, 24.41], [10.267, 6.737, 16.115], [4.115, 0.706, 22.456], [0.283, 5.953, 22.934], [1.418, 0.719, 19.404], [5.142, 8.963, 15.099], [5.486, 7.797, 18.611], [9.364, 7.704, 22.449], [1.396, 7.705, 22.654], [9.056, 2.165, 18.399], [9.414, 2.455, 24.408], [6.974, 9.454, 24.458], [6.973, 5.949, 24.463], [1.302, 9.29, 18.53], [5.53, 9.453, 22.936], [9.89, 10.173, 18.242], [5.683, 2.566, 20.812], [1.723, 2.453, 24.469], [3.929, 7.586, 20.122], [6.13, 9.915, 19.04], [2.824, 2.812, 20.384], [1.724, 9.454, 24.468], [2.129, 2.626, 17.407], [2.868, 7.703, 24.045], [6.645, 0.703, 22.642], [4.116, 4.21, 22.458], [1.395, 0.703, 22.655], [0.124, 2.586, 20.767], [0.283, 2.452, 22.937], [5.382, 5.984, 20.666], [4.39, 4.107, 20.347], [2.677, 9.231, 20.284], [9.415, 9.449, 24.408], [8.119, 7.699, 24.035], [6.927, 2.567, 19.082], [6.972, 2.45, 24.457], [1.402, 6.569, 17.337], [9.714, 7.655, 20.413], [0.282, 9.452, 22.937], [6.877, 6.296, 19.166], [6.646, 4.203, 22.643], [6.584, 1.545, 17.378], [7.003, 9.581, 17.151], [7.45, 4.426, 19.399], [6.642, 7.701, 22.65], [2.868, 4.203, 24.044], [9.414, 5.95, 24.405], [8.118, 4.2, 24.033], [4.977, 3.496, 18.497], [9.44, 9.786, 15.262], [4.165, 5.954, 24.42], [0.78, 4.843, 18.393], [1.722, 5.954, 24.464], [1.212, 4.312, 20.236], [9.964, 1.612, 15.856], [4.473, 0.734, 19.021], [4.167, 9.455, 24.414], [5.528, 5.95, 22.941], [7.896, 6.473, 17.484], [-0.076, 9.485, 20.773], [2.69, 7.809, 14.411], [10.16, 7.216, 13.114], [0.434, 8.342, 14.656], [9.024, 4.472, 16.125], [5.682, 0.508, 15.367], [2.881, 5.521, 20.288], [2.28, 5.216, 16.032], [7.692, 1.028, 14.906], [4.431, 3.121, 15.778], [7.841, 7.737, 20.004], [-0.067, 3.269, 17.026], [4.02, 8.61, 13.556], [3.929, 4.874, 15.283], [3.879, 0.588, 16.511], [3.842, 2.157, 17.405], [2.806, 7.482, 18.479], [5.037, 5.977, 16.137], [6.371, 7.679, 16.237], [9.42, 0.8, 14.01], [3.946, 5.08, 13.398], [1.444, 8.645, 16.688], [7.828, 6.805, 15.051]]}, "notes_on_the_results": {"known_limit": "Where our DFT code holds a lanthanide's 4f shell in the core, it uses pslibrary's PAW files with an added f projector. That projector was set by agreement with VASP, so a repeat in VASP isn't wholly independent. "}, "run_times": ["melt and quench of 2 cells with the learned potential PET-MAD, 64 runs (168 atoms): 2,195 to 6,364 s each on 4 vCPUs (AMD EPYC, Intel Xeon).", "r²SCAN relaxation in our DFT code, 128 runs (168 atoms): 156 to 834 s each on 16 vCPUs (AMD EPYC, Intel Xeon).", "HSE06 single point in our DFT code, 4 runs (168 atoms): 662 to 961 s each on 16 vCPUs (AMD EPYC)."]}